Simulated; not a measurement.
{"formula": "Cs4Au2BiAs", "space_group": "Amm2", "property": "electric field gradients and quadrupole couplings", "method": {"name": "r²SCAN+rVV10", "program": "dft", "known_error": "These runs use's own PAW data, which differ from the ground state's."}, "notes": ["Spin–orbit coupling is left out, which can move the gradients at and beside Au and Bi. In our tests it moved some heavy elements' by next to nothing, and Bi's in Bi₂Se₃ by over half.", "The remaining notes are on the crystal's structure and ground state.", "With spin–orbit coupling a gap in r²SCAN+rVV10 is usually too narrow, so it needn't be nearer the real one than the gap without."], "caution": "The crystal's structure or ground state is in some doubt; see the notes after the results.", "values": {"sites": {"Cs1": {"Vzz_1e21_V_per_m2": -4.27, "asymmetry": 0.26, "isotope": "133Cs", "quadrupole_coupling_size_MHz": 0.355, "highest_NQR_line_MHz": 0.075}, "Cs2": {"Vzz_1e21_V_per_m2": -5.64, "asymmetry": 0.55, "isotope": "133Cs", "quadrupole_coupling_size_MHz": 0.468, "highest_NQR_line_MHz": 0.097}, "Au": {"Vzz_1e21_V_per_m2": -49.0, "asymmetry": 0.1, "isotope": "197Au", "quadrupole_coupling_size_MHz": 648, "highest_NQR_line_MHz": 324}, "Bi": {"Vzz_1e21_V_per_m2": -39.3, "asymmetry": 0.15, "Vzz_axis": "along b", "isotope": "209Bi", "quadrupole_coupling_size_MHz": 401, "highest_NQR_line_MHz": 66.7}, "As": {"Vzz_1e21_V_per_m2": -10.6, "asymmetry": 0.26, "isotope": "75As", "quadrupole_coupling_size_MHz": 79.9, "highest_NQR_line_MHz": 40.4}}}, "structure": {"cell": {"a": 6.951, "b": 11.383, "c": 7.865}, "sites": [["Cs", "4d", 0, 0.1635, 0], ["Cs", "4e", 0.5, 0.1736, 0.3402], ["Au", "4c", 0.2765, 0, 0.6923], ["Bi", "2a", 0, 0, 0.4429], ["As", "2b", 0.5, 0, 0.9397]], "relaxed_in": "r²SCAN+rVV10", "starting_structure": "a calculated one from the Open Quantum Materials Database"}, "ground_state": {"method": "r²SCAN+rVV10", "program": "dft", "energy_above_hull_meV_per_atom": 3, "magnetic_order": "none"}, "notes_on_the_results": {"notes": ["The gradients are for atoms at rest. Vzz is the tensor's principal value of largest size. A coupling is the size of eQVzz/h, for the isotope's tabulated quadrupole moment Q (Stone, IAEA, INDC(NDS)-0833, 2021, and for Bi arXiv:2503.19488). A site's number counts its element's sites in the structure's order.", "By Löwdin's projections in the DFT code, Bi's p orbital along the axis of Vzz holds 1.38 electrons, and the two across it 1.22 each on average. These counts move charge from anions to cations, so they compare only between sites with like neighbours, and to about 0.03 electron. In our tests an imbalance of under 0.2 electron followed the gradient poorly.", "The gradient at Au is less sure than the known error says. Those of linear gold(I) were 11 to 38% too small, and those of square-planar gold(III) up to 1.9 mm/s off, most of all where the measured one is near zero.", "The remaining notes are on the crystal's structure and ground state.", "Spin–orbit coupling narrows the gap in r²SCAN+rVV10 little, if at all. In our tests on such compounds of Pb, Bi or Po, that gap was typically 20 to 30% narrower than HSE06's, which may itself be too wide."]}, "run_times": {"this_property": ["r²SCAN+rVV10 single point with electric field gradients (8 atoms, 144 k-points): 95 s on 4 vCPUs (Intel Xeon).", "r²SCAN+rVV10 single point (8 atoms, 144 k-points): 57 s on 4 vCPUs (Intel Xeon).", "Together these used 10 vCPU-minutes."]}}